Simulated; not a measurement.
{"formula": "Sn3O4", "space_group": "P4_2/mbc", "property": "point defect", "of": {"defect": "O vacancy", "site": ["O", "8g", 0.3314, 0.8314, 0.25]}, "method": {"name": "HSE06 supercell at one k-point, with the atoms held where r²SCAN left them after a search in PBEsol, and corrected for its size", "program": "VASP 6.6.1, with our DFT code for the band gap and the permittivities, and pydefect 0.10.1 for the correction", "known_error": "Seven anion vacancies' levels were 0.5 eV from measured ones on average."}, "notes": ["The remaining notes are on the crystal's structure and ground state.", "The gap in r²SCAN is typically 20 to 30% too narrow, by our tests."], "caution": "Some of these results are doubtful; see the notes after them.", "structure": {"cell": {"a": 8.678, "c": 6.222}, "sites": [["Sn", "4d", 0, 0.5, 0.25], ["Sn", "8h", 0.1482, 0.1657, 0], ["O", "8g", 0.3314, 0.8314, 0.25], ["O", "8h", 0.1002, 0.6246, 0]], "relaxed_in": "r²SCAN", "starting_structure": "a guess, made by putting other elements into another crystal's structure, and relaxing or resizing it with learned potentials"}, "values": {"host_band_gap_eV": 2.35, "stable_charges": [2, 1, 0, -1, -2], "further_charges_may_be_stable": true, "transition_levels": [{"charges": "+2/+1", "above_valence_band_eV": 0.61, "below_conduction_band_eV": 1.74}, {"charges": "+1/0", "above_valence_band_eV": 0.67, "below_conduction_band_eV": 1.68}, {"charges": "0/-1", "above_valence_band_eV": 2.03, "below_conduction_band_eV": 0.32}, {"charges": "-1/-2", "above_valence_band_eV": 2.26, "below_conduction_band_eV": 0.09}]}, "ground_state": {"method": "r²SCAN", "program": "our DFT code", "energy_above_hull_meV_per_atom": 38, "magnetic_order": "none"}, "notes_on_the_results": {"notes": ["Charges from +2 to −2 were calculated, in a supercell of 56 atoms whose images lie 10.7 Å apart. There, at one mean-value k-point, away from Γ, VASP relaxed 16 defect structures with PBEsol, and then, with r²SCAN, the best at each charge that the defect held. A relaxation stops, often at its first step in the second functional, once it is predicted to gain under 4 meV more in the first or 8 meV in the second, and that gain is counted. One that runs out of steps may have up to 50 meV left. The size correction (after Kumagai and Oba) uses a static permittivity of 11.0 to 14.0 by axis. Of two sites it is on the one that is lowest at a charge of 0, by 0.10 eV in PBEsol. Its other charges were started only there, and on another site its levels may differ.", "VASP then ran HSE06 on five of the defect's structures and on the perfect cell, with the atoms held. Those are the states that were stable in r²SCAN or might become so, and the hybrid hasn't tested any other charge. The valence-band top is the perfect cell's highest level, moved by r²SCAN's step from its k-point to the true top, and the gap of 2.4 eV is HSE06's by our DFT code. These values leave out spin–orbit coupling, which hardly changes the ground state's gap.", "As the Fermi level rises through the gap, the defect's charge seems to go from +2 to +1, then 0, then −1, then −2. (+2/+1) lies 0.61 eV above the valence-band top and 1.74 eV below the conduction-band bottom. (+1/0) lies 0.67 eV above the valence-band top and 1.68 eV below the conduction-band bottom. (0/−1) lies 2.03 eV above the valence-band top and 0.32 eV below the conduction-band bottom. (−1/−2) lies 2.26 eV above the valence-band top and 0.09 eV below the conduction-band bottom.", "Counting from the valence-band top, the study from r²SCAN's energies, in the same gap, has (+2/+1) at 0.54 eV; (+1/0) at 0.66 eV; (0/−1) at 1.99 eV; (−1/−2) at 2.27 eV.", "At a charge of 0, its 3 nearest Sn (at first 2.07 to 2.13 Å away) move about 0.15 Å inwards. At a charge of −1, with one unpaired electron and 48% of the atoms' spin on two Sn, its 3 nearest Sn (at first 2.07 to 2.13 Å away) move by up to 0.4 Å inwards. At a charge of +1, with one unpaired electron and 54% of the atoms' spin on three Sn, its 3 nearest Sn (at first 2.07 to 2.13 Å away) move by up to 0.1 Å outwards and 0.2 Å inwards. At a charge of −2, its 3 nearest Sn (at first 2.07 to 2.13 Å away) move by up to 0.2 Å outwards and 0.7 Å inwards, and two Sn have formed a bond of 3.28 Å. At a charge of +2, its 3 nearest Sn (at first 2.07 to 2.13 Å away) move by up to 0.3 Å outwards and 0.2 Å inwards.", "That near the conduction-band bottom, and at so high a charge, (−1/−2) may not lie in the gap at all, given the error of the correction for the cell's size.", "The study in r²SCAN has these doubts, which the hybrid hasn't tested. A separate search, for the crystal's doping limits, found this defect lower, with a formation energy at the valence-band top of 5.36 eV at a charge of −2, though perhaps on another site. So a stable charge or a level may be missing or wrong here.", "The charges +1 and −1 are stable by 0.11 eV at most, which is within this method's error, so they may not all be stable."]}, "run_times": {"this_property": ["Our DFT code, r²SCAN single point (28 atoms, 24 k-points): 18 s on 4 vCPUs (AMD EPYC).", "Our DFT code, HSE06 single point with band energies (28 atoms, 36 k-points, bands at 1 k-point): 2.6 min on 16 vCPUs (AMD EPYC).", "Our DFT code, r²SCAN single point with band energies (28 atoms, 54 k-points, bands at 4 k-points): 30 s on 4 vCPUs (AMD EPYC).", "Our DFT code, r²SCAN DFPT Γ-point phonons, permittivity and Born charges with their ground state (28 atoms, 45 k-points, further k-points of its own for the field's response): 2.0 min on 16 vCPUs (AMD EPYC).", "pydefect, finite-size charge corrections, 20 runs: 2 s each on 4 vCPUs (Intel Xeon), summing to 40 s.", "Its runs, timed or not, include those on the perfect crystal, and the semilocal search for the defect's structures."]}}